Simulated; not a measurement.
{"formula": "Al2TiO5", "space_group": "Cmcm", "property": "point defect", "of": {"defect": "Tb on Ti's site"}, "method": {"name": "HSE06 supercell at one k-point, with the atoms held where r²SCAN left them after a search in PBEsol, and corrected for its size, with the 4f electrons of Tb held in the core, as many as Tb³⁺ has", "program": "VASP 6.6.1, with our DFT code for the band gap and the permittivities, and pydefect 0.10.1 for the correction", "known_error": "This sort of defect wasn't checked systematically, but donors' levels deeper than 0.1 eV were 0.3 eV from measured ones on average, and anion vacancies' 0.5 eV; any level at which the 4f shell of Tb gains or loses an electron is missing, and so is any charge that needs one; it binds localised holes less deeply than our study in r²SCAN, by up to 2 eV in the widest gaps."}, "notes": ["Charges from +3 to −1 were calculated, in a supercell of 96 atoms whose images lie 10.0 Å apart. There, at one mean-value k-point, away from Γ, VASP relaxed 13 defect structures with PBEsol, and then, with r²SCAN, the best at each charge that the defect held. A relaxation stops, often at its first step in the second functional, once it is predicted to gain under 4 meV more in the first or 8 meV in the second, and that gain is counted. One that runs out of steps may have up to 50 meV left. The size correction (after Kumagai and Oba) uses a static permittivity of 9 to 24 by axis.", "The 4f electrons of Tb are held in the core, so any band edge, level or trapping that they would bring is left out.", "This Tb has no valence electron left to give once the defect's charge is −1, so at +3 the further holes are on the host's atoms, some of which may have formed a new bond. Only the nearest neighbours are listed, so longer bonds may be left out.", "In such a compound of Ti, HSE06's gap may be too wide as well as too narrow, and the levels' depths err with it.", "The remaining notes are on the crystal's structure and ground state.", "In a wide-gap oxide of Ti, V, Nb, Ta, Mo or W, the gap in r²SCAN is typically 0 to 15% below the measured edge of absorption, by our tests."], "caution": "Some of these results are doubtful; see the notes after them.", "values": {"host_band_gap_eV": 4.75, "stable_charges": null, "transition_levels": [{"charges": "+3/-1", "above_valence_band_eV": null, "below_conduction_band_eV": null}]}, "structure": {"cell": {"a": 3.592, "b": 9.347, "c": 9.671}, "sites": [["Al", "8f", 0, 0.1405, 0.0557], ["Ti", "4c", 0, 0.8159, 0.25], ["O", "4c", 0, 0.2359, 0.25], ["O", "8f", 0, 0.0445, 0.617], ["O", "8f", 0, 0.3125, 0.5665]], "relaxed_in": "r²SCAN", "starting_structure": "a calculated one from the Materials Project"}, "ground_state": {"method": "r²SCAN", "program": "our DFT code", "energy_above_hull_meV_per_atom": 23, "magnetic_order": "none"}, "notes_on_the_results": {"notes": ["VASP then ran HSE06 on five of the defect's structures and on the perfect cell, with the atoms held. Those are the states that were stable in r²SCAN or might become so, and the hybrid hasn't tested any other charge. The valence-band top is the perfect cell's highest level, moved by r²SCAN's step from its k-point to the true top, and the gap of 4.8 eV is HSE06's by our DFT code.", "As the Fermi level rises through the gap, the defect's charge seems to go from +3 to −1. (+3/−1) isn't settled: at a charge of +2, its electron might trap itself in so polar a crystal, and no distortion that would trap it was calculated. Whatever that state's energy, the charges +3 and +1 cross 1.45 eV above the valence-band top and 3.30 eV below the conduction-band bottom. The charge of −1 may not be stable at all, since the state at a charge of +2 may lie lower.", "Counting from the valence-band top, the study from r²SCAN's energies, in the same gap, has (+3/0) unsettled at 1.19 eV; (0/−1) at 1.44 eV. That study's energy at a charge of 0 isn't plain r²SCAN's, whose self-interaction tends to spread a carrier. The trapped hole's energy is taken from its orbital, as calculated in the same structure without that carrier.", "At a charge of −1, it has 6 O at 2.06 to 2.30 Å, where Ti had 6 O at 1.83 to 2.14 Å. At a charge of +3, it has 6 O at 2.17 to 2.38 Å, where Ti had 6 O at 1.83 to 2.14 Å, and lies 0.3 Å off the site.", "At a charge of +3, HSE06 leaves a force of 1.2 eV/Å, net of any in the perfect cell, on an atom, so that state might gain up to some tenths of an eV by relaxing. With self-interaction taken out, the study in r²SCAN traps a hole 1.44 eV from the valence-band top, at a charge of 0. Methods can differ by half an eV or more on such a carrier, even on one structure.", "These further numbers aren't settled. By HSE06's own states, at +3, +1, 0 and −1, (+3/−1) lies 1.33 eV above the valence-band top."]}, "run_times": {"this_property": ["Our DFT code, r²SCAN single point (16 atoms, 80 k-points): 15 s on 4 vCPUs (Intel Xeon Platinum 8259CL).", "Our DFT code, HSE06 single point with band energies (16 atoms, 48 k-points, bands at 3 k-points): 32 s on 16 vCPUs (AMD EPYC).", "Our DFT code, r²SCAN single point with band energies (16 atoms, 108 k-points, bands at 4 k-points): 4 s on 4 vCPUs (AMD EPYC).", "Our DFT code, r²SCAN DFPT Γ-point phonons, permittivity and Born charges with their ground state (16 atoms, 80 k-points, further k-points of its own for the field's response): 14 s on 16 vCPUs (AMD EPYC).", "pydefect, finite-size charge corrections, 26 runs: 2 to 8 s each on 4 vCPUs, summing to 75 s.", "Its runs, timed or not, include those on the perfect crystal, and the semilocal search for the defect's structures."]}}